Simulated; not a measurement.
{"formula": "Cr12BP3", "space_group": "P1", "property": "magnetic ground state among collinear orders", "method": {"name": "r²SCAN", "program": "dft", "known_error": "On metals of V to Ni other than oxides and halides in our tests, it told rightly whether a magnet has a net moment or is an antiferromagnet in 82 of 96, made strong magnets' net moments 14% too large on average, and gave moments to 13 of 22 that have no magnetic order. Its competing phases and elements may have used any of our builds. Put on one zero, their energies agreed within 0.13 meV per atom in nine of ten, but about one magnetic run in fifty ended in another state."}, "notes": ["The moments are spins alone, and a site's is that within a sphere whose radius is about 0.4 of its atom's shortest bond.", "A label such as Cr1 counts that element's sites, in the structure's order.", "Moments that are too large can reverse the polarisation's sign, as they do in iron.", "r²SCAN puts the magnetic metals Cr, Fe and Co too low in energy beside many of their compounds, so one that has been made can seem unstable, most of all where that element is among its competing phases.", "In our tests r²SCAN made most magnetic metals' net moments too large, a few by over half. A weak moment can be several times too large, and even a large one may not be real.", "r²SCAN's large moments on Cr made several metals' volumes over 5% too large in our tests."], "caution": "Some of these results are doubtful; see the notes after them.", "structure": {"cell": {"a": 4.518, "b": 6.967, "c": 6.976, "alpha": 84.51, "beta": 71.2, "gamma": 71.64}, "sites": [["Cr", "1a", 0, 0, 0], ["Cr", "1a", 0.0138, 0.2185, 0.289], ["Cr", "1a", 0.0811, 0.1945, 0.6737], ["Cr", "1a", 0.1334, 0.5658, 0.7357], ["Cr", "1a", 0.1782, 0.7931, 0.3914], ["Cr", "1a", 0.3853, 0.4241, 0.318], ["Cr", "1a", 0.4065, 0.2714, 0.9553], ["Cr", "1a", 0.4601, 0.6559, 0.9537], ["Cr", "1a", 0.5678, -0.0104, 0.4071], ["Cr", "1a", 0.6814, 0.9281, 0.733], ["Cr", "1a", 0.7147, 0.5939, 0.5377], ["Cr", "1a", 0.8862, 0.6322, 0.1628], ["B", "1a", 0.2508, 0.8509, 0.6838], ["P", "1a", 0.4858, 0.9437, 0.097], ["P", "1a", 0.5855, 0.2677, 0.5976], ["P", "1a", 0.84, 0.3604, -0.002]], "relaxed_in": "r²SCAN", "starting_structure": "a calculated one from the Materials Project"}, "values": {"magnetic_order": "ferrimagnetic", "kind_of_order_is_decided_in_this_method": false, "net_moment_μB_per_formula_unit": 0.12, "magnetisation_T": 0.007, "site_moments_μB": {"Cr1": -2.09, "Cr2": 2.36, "Cr3": 1.96, "Cr4": 2.09, "Cr5": 2.42, "Cr6": -2.66, "Cr7": -1.56, "Cr8": -2.21, "Cr9": -2.35, "Cr10": 1.98, "Cr11": -2.59, "Cr12": 2.69}, "spin_polarisation_at_fermi_level_percent": -28, "list_of_orders": [{"order": "spins opposed in all of the Cr1–Cr8 pairs at 2.41 Å, all of the Cr5–Cr6 pairs at 2.45 Å, all of the Cr10–Cr9 pairs at 2.49 Å, all of the Cr2–Cr7 pairs at 2.52 Å and all of the Cr1–Cr3 pairs at 2.56 Å", "energy_meV_per_magnetic_atom": 0}, {"order": "spins opposed in all of the Cr1–Cr8 pairs at 2.41 Å, all of the Cr5–Cr6 pairs at 2.45 Å, all of the Cr10–Cr9 pairs at 2.49 Å, none of the Cr2–Cr7 pairs at 2.52 Å and all of the Cr1–Cr3 pairs at 2.56 Å", "energy_meV_per_magnetic_atom": 0.7}, {"order": "spins opposed in all of the Cr1–Cr8 pairs at 2.41 Å, all of the Cr5–Cr6 pairs at 2.45 Å, none of the Cr10–Cr9 pairs at 2.49 Å, none of the Cr2–Cr7 pairs at 2.52 Å and all of the Cr1–Cr3 pairs at 2.56 Å", "energy_meV_per_magnetic_atom": 16.0}, {"order": "the ground state's order (spins opposed in none of the Cr1–Cr8 pairs at 2.41 Å, all of the Cr5–Cr6 pairs at 2.45 Å, all of the Cr10–Cr9 pairs at 2.49 Å, all of the Cr2–Cr7 pairs at 2.52 Å and all of the Cr1–Cr3 pairs at 2.56 Å)", "energy_meV_per_magnetic_atom": 24}]}, "ground_state": {"method": "r²SCAN", "program": "dft", "energy_above_hull_meV_per_atom": 94}, "notes_on_the_results": {"notes": ["Another order lies about as low in the rougher runs, and the net moment is small, so the kind of order isn't decided.", "By their coarse meshes of k-points, the list's energies can be several meV off.", "The polarisation is averaged over about 0.1 eV, and is negative since it favours the minority spin.", "Spins are opposed in all of the Cr10–Cr9 pairs at 2.46 Å and in all of the Cr5–Cr6 pairs at 2.48 Å.", "This is the lowest state found from 56 collinear starts. The list's distances and energies, per Cr, are from rougher runs with fewer k-points, on the structure relaxed from parallel spins. With the two compared states relaxed and with the full k-points, this state lies 14.4 meV per Cr below the state that parallel spins led to. The order that is lowest in the list ends 14.4 meV per Cr above this one. Some spins of a parallel start turned over by themselves, so there is no relaxed parallel state to compare with. The list leaves out further states, from +18.4 up.", "This order ends lower than in the list, after a relaxation that strains the crystal by up to 1.4% and shifts atoms by up to 0.15 Å."]}}